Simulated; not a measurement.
{"formula": "MnNi3Al2", "space_group": "P-3m1", "property": "relaxed structure and formation energy", "method": {"name": "r²SCAN", "program": "dft", "known_error": "On magnetic metals in our tests, it missed measured formation enthalpies by 0.08 eV per atom and volumes by 2% on average. Its competing phases and elements may have used any of our builds. Put on one zero, their energies agreed within 0.13 meV per atom in nine of ten, but about one magnetic run in fifty ended in another state."}, "notes": ["A learned potential took the relaxation's first steps, and DFT finished it. No distortion of lower symmetry was looked for, except any that an order of spins or orbitals brings, so the crystal may be unstable against one.", "The hull is built from a list of measured and predicted phases of these elements, in the same method. Most of those were relaxed by a learned potential and then loosely by DFT, which in a few left the potential's cell as it was.", "In our tests the cohesive energies of 22 transition metals missed by 0.4 eV per atom on average, and a compound carries its elements' errors in proportion.", "The states at the Fermi level are averaged over about 0.1 eV.", "A label such as Ni1 counts that element's sites, in the structure's order.", "The formation energy is relative to antiferromagnetic δ-Mn (lower in r²SCAN than its usual form), ferromagnetic fcc Ni and fcc Al.", "Our list of phases has no other structure of this formula, so none was compared.", "r²SCAN can give a metal moments that are too large, or that the real one lacks, and can choose the wrong order."], "structure": {"cell": {"a": 4.056, "c": 5.006}, "sites": [["Mn", "1a", 0, 0, 0], ["Ni", "1b", 0, 0, 0.5], ["Ni", "2d", "1/3", "2/3", 0.1705], ["Al", "2d", "1/3", "2/3", 0.6708]], "relaxed_in": "r²SCAN", "before_relaxation": {"source": "a calculated one from the Alexandria database", "space_group": "P-3m1", "cell": {"a": 4.083, "c": 5.024}, "sites": [["Mn", "1a", 0, 0, 0], ["Ni", "1b", 0, 0, 0.5], ["Ni", "2d", "1/3", "2/3", 0.1747], ["Al", "2d", "1/3", "2/3", 0.6756]]}}, "values": {"formation_energy_eV_per_atom": -0.552, "energy_above_hull_meV_per_atom": 10, "cohesive_energy_eV_per_atom": 4.61, "band_gap_eV": 0.0, "states_at_fermi_level_per_eV_per_atom": 0.53, "unenhanced_sommerfeld_coefficient_mJ_per_K2_per_mol_of_atoms": 1.24, "density_g_per_cm3": 6.64, "volume_Å3_per_atom": 11.88, "magnetic_order": "antiferromagnetic", "kind_of_order_is_decided_in_this_method": true, "net_moment_μB_per_formula_unit": 0.0, "dimensions_of_bonding": 3, "is_polar": false, "nearest_neighbours_Å": {"Ni–Al": 2.47, "Mn–Ni": 2.49}, "neighbours": {"Mn": "8 Ni (6 at 2.49 and 2 at 2.50 Å) and 6 Al at 2.86 Å", "Ni1": "6 Al at 2.49 Å, 2 Mn at 2.50 Å and 6 Ni at 2.86 Å", "Ni2": "5 Al (3 at 2.47 and 2 at 2.50 Å), 3 Mn at 2.49 Å and 6 Ni (3 at 2.86 and 3 at 2.90 Å)", "Al": "8 Ni (3 at 2.47, 3 at 2.49 and 2 at 2.50 Å), 3 Mn at 2.86 Å and 3 Al at 2.90 Å"}, "lowest_mixture_of_other_formulas": [{"formula": "Ni2MnAl", "space_group": "I4/mmm", "share_of_atoms": 0.667, "formation_energy_eV_per_atom": -0.505, "structure_is_by_analogy": true}, {"formula": "NiAl", "space_group": "Pm-3m", "share_of_atoms": 0.333, "formation_energy_eV_per_atom": -0.676, "structure_is_from": "the Materials Project"}], "energy_above_that_mixture_meV_per_atom": 10}, "notes_on_the_results": {"notes": ["The relaxed crystal is itself among the listed phases, one from Alexandria."]}, "run_times": {"relaxation_and_ground_state": ["The learned potential PET-OMat, first guess at the structure, which DFT may not use (6 atoms): 14 s on 4 vCPUs (AMD EPYC).", "r²SCAN single point, 6 runs (spin-polarised): from 9 s (6 atoms, 144 k-points) to 20 s (6 atoms, 1,152 k-points) on 4 vCPUs (AMD EPYC), summing to 92 s.", "r²SCAN single point, 5 runs (spin-polarised): from 7 s (12 atoms, 576 k-points) to 40 s (24 atoms, 288 k-points, light settings) on 16 vCPUs (AMD EPYC), summing to 1.9 min.", "r²SCAN relaxation, 2 runs (spin-polarised, 4 steps): 8 s (6 atoms, 486 k-points) and 9 s (12 atoms, 243 k-points) on 16 vCPUs (AMD EPYC).", "r²SCAN single point (6 atoms, 800 k-points, spin-polarised, light settings): 27 s on 4 vCPUs (AMD EPYC).", "r²SCAN single point with band energies (12 atoms, 576 k-points, bands at 206 k-points, spin-polarised): 21 s on 16 vCPUs (AMD EPYC).", "Together these used 49 vCPU-minutes."]}}